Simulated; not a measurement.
{"formula": "CuFe2S3", "space_group": "Pnma", "property": "relaxed structure and formation energy", "method": {"name": "r²SCAN", "program": "dft", "known_error": "On compounds other than oxides and halides in our tests, it missed measured formation enthalpies by 0.06 eV per atom and volumes by 1.6% on average. Its competing phases and elements may have used one too. Put on one zero, their energies agreed within 0.13 meV per atom in nine of ten, but about one magnetic run in fifty ended in another state."}, "notes": ["A learned potential took the relaxation's first steps, and DFT finished it. No distortion of lower symmetry was looked for, except any that an order of spins or orbitals brings, so the crystal may be unstable against one.", "The hull is built from a list of measured and predicted phases of these elements, in the same method. Most of those were relaxed by a learned potential and then loosely by DFT, which in a few left the potential's cell as it was.", "In our tests the cohesive energies of 22 transition metals missed by 0.4 eV per atom on average, and a compound carries its elements' errors in proportion.", "A label such as S1 counts that element's sites, in the structure's order.", "r²SCAN's large moments can open a gap in a chalcogenide or pnictide of Fe, Co or Ni that is really a metal, as FeSe is, though a real gap may also be over twice as wide.", "r²SCAN can choose the wrong magnetic order, or give one to a crystal that really has none."], "values": {"formation_energy_eV_per_atom": -0.56, "energy_above_hull_meV_per_atom": 0, "cohesive_energy_eV_per_atom": 4.24, "band_gap_eV": 0.81, "gap_is_direct": false, "least_direct_gap_eV": 0.83, "density_g_per_cm3": 4.09, "volume_Å3_per_atom": 18.38, "magnetic_order": "antiferromagnetic", "kind_of_order_is_decided_in_this_method": true, "net_moment_μB_per_formula_unit": 0.0, "dimensions_of_bonding": 3, "is_polar": false, "nearest_neighbours_Å": {"Fe–S": 2.26, "Cu–S": 2.27}, "neighbours": {"Cu": "4 S (1 at 2.27, 1 at 2.28 and 2 at 2.30 Å) [CuS₄ tetrahedron, angles 104 to 114°]", "Fe": "4 S (2 at 2.26, 1 at 2.28 and 1 at 2.29 Å) and 1 Fe at 2.73 Å [FeS₄ tetrahedron]", "S1": "2 Fe at 2.26 Å and 2 Cu at 2.27 and 2.28 Å", "S2": "3 Fe (1 at 2.26, 1 at 2.28 and 1 at 2.29 Å) and 1 Cu at 2.30 Å"}, "shortest_distances_of_other_pairs_Å": {"Cu–Fe": 3.68, "Cu–Cu": 3.79}, "lowest_mixture_of_other_formulas": [{"formula": "CuFeS2", "space_group": "I-42d", "share_of_atoms": 0.667, "formation_energy_eV_per_atom": -0.539, "structure_is_from": "the Materials Project"}, {"formula": "FeS", "space_group": "P4/nmm", "share_of_atoms": 0.333, "formation_energy_eV_per_atom": -0.55, "structure_is_from": "the Materials Project"}], "energy_above_that_mixture_meV_per_atom": -17}, "measured": ["Measured at an unlisted temperature: a = 6.220 Å, b = 11.100 Å and c = 6.460 Å (McCammon et al., American Mineralogist 77, 937, 1992; COD 9001495). The relaxed volume is 1.1% smaller. In the measured cell, the relaxed fractional coordinates put every atom within 0.04 Å of its measured place.", "The measured magnetic order of its Fe atoms is antiferromagnetic, with canted moments, by magnetic measurements (quoted by Pankrushina et al., arXiv:2205.09568, 2022).", "The measured ordered moment of its Fe atoms is about 3.2 μB (quoted by Pankrushina et al., arXiv:2205.09568, 2022).", "The measured hardness is 2.03 GPa, a mean Vickers hardness, under 0.98 N, by microindentation, on a polished section of the mineral (Young, thesis, 1961).", "A real order can be non-collinear, or repeat over a longer distance than any of the few arrangements that are calculated.", "An ordered moment that is measured by neutrons includes the orbital part, and in an antiferromagnet is lowered by zero-point fluctuations of the spins, while a calculated one is the spin within a sphere.", "Measured: density 4.1 g/cm³ (cubanite).", "Measured: density 4.026 g/cm³ (cubanite, X-ray density).", "Measured: density 4.026 g/cm³ (cubanite, 298 K, X-ray density).", "Measured: volume 18.68 Å³/atom (diffraction).", "Measured: volume 18.58 Å³/atom (diffraction)."], "structure": {"cell": {"a": 6.224, "b": 11.027, "c": 6.426}, "sites": [["Cu", "4c", 0.1194, 0.25, 0.0812], ["Fe", "8d", 0.1326, 0.0858, 0.5829], ["S", "4c", 0.2548, 0.25, 0.4103], ["S", "8d", 0.2357, 0.5857, 0.4104]], "relaxed_in": "r²SCAN", "before_relaxation": {"source": "a measured one from the Crystallography Open Database", "space_group": "Pnma", "cell": {"a": 6.22, "b": 11.1, "c": 6.46}, "sites": [["Cu", "4c", 0.1227, 0.25, 0.0836], ["Fe", "8d", 0.1366, 0.0871, 0.5852], ["S", "4c", 0.2577, 0.25, 0.4143], ["S", "8d", 0.233, 0.5846, 0.4116]]}}, "notes_on_the_results": {"notes": ["Through its 4 S, Cu shares corners with 2 Cu (Cu–S–Cu 113°) and 10 Fe. Through its 4 S, Fe shares an edge with 1 Fe, and corners with 5 Cu and 5 Fe (Fe–S–Fe 107 to 124°).", "The formation energy is relative to fcc Cu, ferromagnetic bcc Fe and orthorhombic S₈.", "Another structure of this formula, one from the Materials Project in space group P3m1, lies 85 meV per atom above the crystal.", "The band gap is indirect, from a point near k = (0.01, 0.08, 0.35) to the zone-boundary point k = (0.5, 0, 0.5). The least direct gap lies at the zone-boundary point k = (0, 0.5, 0.5). Here k is in the reciprocal axes of the conventional cell."]}, "run_times": {"relaxation_and_ground_state": ["r²SCAN single point (24 atoms, 24 k-points, spin-polarised): 29 s on 4 vCPUs (AMD EPYC).", "r²SCAN single point, 37 runs: from 7 s (24 atoms, 100 k-points, light settings) to 2.6 min (24 atoms, 100 k-points, spin-polarised, light settings) on 16 vCPUs, summing to 36 min.", "r²SCAN relaxation, 3 runs (24 atoms, spin-polarised): from 26 s (48 k-points, 5 steps) to 41 s (48 k-points, 6 steps) on 16 vCPUs (AMD EPYC), summing to 98 s.", "r²SCAN single point, 3 runs (24 atoms, 100 k-points, spin-polarised, light settings): 45 s to 5.2 min each on 16 vCPUs (AMD EPYC), summing to 7.3 min.", "r²SCAN single point with band energies, 3 runs (24 atoms, 90 k-points, spin-polarised): from 32 s (bands at 68 k-points) to 58 s (bands at 119 k-points) on 16 vCPUs (AMD EPYC), summing to 2.1 min.", "Together these used 13 vCPU-hours."]}}